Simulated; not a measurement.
{"formula": "BaU2O7", "space_group": "I4_1/amd", "property": "spin–orbit splittings at the band edges", "method": {"name": "r²SCAN with spin–orbit coupling", "program": "dft", "known_error": "In our tests on 11 semiconductors with no atom heavier than tellurium, r²SCAN's split-off energies were typically 5% under the measured ones (in Carrier and Wei, arXiv:cond-mat/0403409), while its gaps are usually too narrow, and its spin splittings have had only one test against measurement (Sakano et al., arXiv:1205.3005)."}, "notes": ["The bands, and so the gap, were made self-consistent with spin–orbit coupling, with no atom moved.", "The crystal has an inversion, which with time reversal keeps every level twofold, so no band's spins are split.", "The remaining notes are on the crystal's structure and ground state.", "Where empty 5f levels set the gap, that in r²SCAN can be far narrower than a hybrid functional's, and we haven't tested it against measurement.", "With spin–orbit coupling a gap in r²SCAN is usually too narrow, so it needn't be nearer the real one than the gap without."], "structure": {"origin_choice": 2, "cell": {"a": 7.16, "c": 11.995}, "sites": [["Ba", "4a", 0, 0.75, 0.125], ["U", "8d", 0, 0, 0.5], ["O", "4b", 0, 0.25, 0.375], ["O", "8e", 0, 0.25, 0.1539], ["O", "16f", 0.2383, 0, 0]], "relaxed_in": "r²SCAN", "starting_structure": "a calculated one from the Materials Project"}, "values": {"r²SCAN_gap_without_the_coupling_eV": 2.37, "r²SCAN_gap_with_the_coupling_eV": 1.97, "valence_top_at": "Γ", "conduction_bottom_at": "Γ", "valence_spin_splitting_meV": 0, "valence_spin_splitting_coefficient_α_eV_Å": 0, "conduction_spin_splitting_meV": 0, "conduction_spin_splitting_coefficient_α_eV_Å": 0}, "ground_state": {"method": "r²SCAN", "program": "dft", "energy_above_hull_meV_per_atom": 0, "magnetic_order": "none"}, "notes_on_the_results": {"notes": ["Without the coupling, neither edge is a threefold level that lies clear of the other bands, so no split-off energy is given."]}, "run_times": {"this_property": ["r²SCAN+SOC single point with band energies (20 atoms, 32 k-points, with a search for the band edges over many further k-points): 2.1 min on 16 vCPUs (AMD EPYC)."]}}